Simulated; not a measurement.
{"formula": "Al2Mo3O12", "space_group": "Pbcn", "property": "point defect", "of": {"defect": "Al on Mo's site", "site": ["Mo", "8d", 0.1452, 0.1019, 0.3799]}, "method": {"name": "DD-RSH-CAM supercell at one k-point, with the atoms held where r²SCAN left them after a search in PBEsol, and corrected for its size", "program": "VASP 6.6.1, with our DFT code for the band gap and the permittivities, and pydefect 0.10.1 for the correction", "known_error": "This sort of defect wasn't checked systematically, but donors' levels deeper than 0.1 eV were 0.4 eV from measured ones on average, and anion vacancies' 0.2 eV."}, "notes": ["VASP then ran DD-RSH-CAM on six of the defect's structures and on the perfect cell, with the atoms held. Those are the states that were stable in r²SCAN or might become so, and the hybrid hasn't tested any other charge. The valence-band top is the perfect cell's highest level, moved by r²SCAN's step from its k-point to the true top, and the gap of 7.5 eV is DD-RSH-CAM's by our DFT code. DD-RSH-CAM's share of exact exchange falls from 100% at short range to 33% at long range, which is the inverse of the crystal's electronic permittivity, and is half way between at 0.4 Å. Where a band edge is made of d levels whose shell isn't full, DD-RSH-CAM's gap can be far too wide: by 1 to 3 eV in the monoxides from MnO to NiO (Liu et al., 2020, J. Phys.: Condens. Matter 32, 015502). In our tests it is 0.7 eV too wide in TiO₂, whose shell is empty, and in LiCoO₂, whose cobalt has no moment, it is 6.5 eV where HSE06 gives 4.2.", "The remaining notes are on the crystal's structure and ground state.", "In a wide-gap oxide of Ti, V, Nb, Ta, Mo or W, the gap in r²SCAN is typically 0 to 15% below the measured edge of absorption, by our tests."], "caution": "Some of these results are doubtful; see the notes after them.", "values": {"stable_charges": null, "transition_levels": null}, "structure": {"cell": {"a": 12.541, "b": 9.048, "c": 9.13}, "sites": [["Al", "8d", 0.1195, 0.2502, 0.0356], ["Mo", "4c", 0, 0.5242, 0.25], ["Mo", "8d", 0.1452, 0.1019, 0.3799], ["O", "8d", 0.0208, 0.1796, 0.4239], ["O", "8d", 0.0628, 0.3652, 0.8825], ["O", "8d", 0.0965, 0.4102, 0.1667], ["O", "8d", 0.1401, 0.0906, 0.9069], ["O", "8d", 0.1722, 0.1365, 0.1935], ["O", "8d", 0.2439, 0.1802, 0.4929]], "relaxed_in": "r²SCAN", "starting_structure": "a calculated one from the Materials Project"}, "ground_state": {"method": "r²SCAN", "program": "our DFT code", "energy_above_hull_meV_per_atom": 0, "magnetic_order": "none"}, "notes_on_the_results": {"notes": ["Charges from +3 to −3 were calculated, in a supercell of 68 atoms whose images lie 9.0 Å apart. There, at one mean-value k-point, away from Γ, VASP relaxed 25 defect structures with PBEsol, and then, with r²SCAN, the best at each charge that the defect held. A relaxation stops, often at its first step in the second functional, once it is predicted to gain under 4 meV more in the first or 8 meV in the second, and that gain is counted. One that runs out of steps may have up to 50 meV left. The size correction (after Kumagai and Oba) uses a static permittivity of 6.3 to 6.7 by axis. Of two sites it is on the one that is lowest at a charge of −3, by 0.27 eV in PBEsol. Its other charges were started only there, and on another site its levels may differ.", "Its levels in DD-RSH-CAM aren't settled, since not every run finished soundly.", "Counting from the valence-band top, the study from r²SCAN's energies, in HSE06's gap of 5.3 eV, has (+1/0) at 0.61 eV; (0/−1) at 2.02 eV; (−1/−2) unsettled at 3.13 eV; (−2/−3) at 4.54 eV. That puts (+1/0) 4.67 eV, (0/−1) 3.27 eV and (−2/−3) 0.74 eV below HSE06's conduction-band bottom. That study's energy at a charge of −2 isn't plain r²SCAN's, whose self-interaction tends to spread a carrier. The trapped hole's energy is taken from its orbital, as calculated in the same structure without that carrier. Not all of that study's levels are settled.", "These further numbers aren't settled. By DD-RSH-CAM's own states, at 0, −1, −2 and −3, (0/−1) lies 3.31 eV below the conduction-band bottom, (−1/−2) lies 2.85 eV below the conduction-band bottom and (−2/−3) lies 1.36 eV below the conduction-band bottom."]}, "run_times": {"this_property": ["Our DFT code, r²SCAN DFPT permittivity and Born charges with their ground state (68 atoms, 8 k-points, further k-points of its own for the field's response): 70 s on 16 vCPUs (AMD EPYC).", "Our DFT code, RPA@r²SCAN dielectric matrix at one q-point with its ground state (68 atoms, 1 k-point, 4,322 empty bands, 100 eV screening cutoff): 6.1 min on 16 vCPUs (AMD EPYC).", "Our DFT code, DD-RSH-CAM single point (68 atoms, 4 k-points): 4.2 min on 32 vCPUs (AMD EPYC).", "Our DFT code, DD-RSH-CAM's screened stand-in single point with band energies (68 atoms, 4 k-points, bands at 2 k-points): 6.2 min on 32 vCPUs (AMD EPYC).", "Our DFT code, r²SCAN single point (68 atoms, 8 k-points): 30 s on 4 vCPUs (Intel Xeon).", "Our DFT code, HSE06 single point with band energies (68 atoms, 4 k-points, bands at 2 k-points): 4.0 min on 32 vCPUs (AMD EPYC).", "Our DFT code, r²SCAN single point with band energies (68 atoms, 24 k-points, bands at 4 k-points): 24 s on 16 vCPUs (AMD EPYC).", "Our DFT code, r²SCAN DFPT Γ-point phonons, permittivity and Born charges with their ground state (68 atoms, 8 k-points, further k-points of its own for the field's response): 5.5 min on 16 vCPUs (AMD EPYC).", "pydefect, finite-size charge corrections, 40 runs: 2 to 4 s each on 4 vCPUs, summing to 1.7 min.", "Its runs, timed or not, include those on the perfect crystal, and the semilocal search for the defect's structures."]}}